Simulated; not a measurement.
{"formula": "Mg7Sn5", "space_group": "C2/m", "property": "optical response and colour of a metal", "method": {"name": "r²SCAN", "program": "dft", "known_error": "In our tests on 21 metals, its reflectance near 633 nm missed the measured one by 4 percentage points in the median, but by 19 to 28 in copper, TiN and AuAl₂, and in an earlier test by 38 in VN."}, "notes": ["The spectrum is that of independent particles, without local fields or spin–orbit coupling. The free electrons' damping isn't calculated, but taken as 0.1 eV. The transitions between bands are smeared by 0.1 eV, and their lifetimes, which would smooth peaks and dips, are left out.", "A reflectance is a flat surface's at normal incidence, and the colour is that of its mirror reflection in daylight. They and ε are means over polarisations. The film is free-standing and has that mean ε, and the sunlight is AM1.5G. The sphere is far smaller than the wavelength, and a value for a range is a mean over photon energy.", "The lowest plasmon is taken as the first energy at which ε₁ rises through zero with an ε₂ under 2, or under 5 if that zero is sharp. The strongest peak of energy loss can lie far higher. Over 8 eV ε₁ often grazes zero, so the plasmon can be many eV wide, and another zero could have counted. Its energy hasn't been tested against measurement.", "The remaining notes are on the crystal's structure and ground state.", "r²SCAN puts grey tin, the reference for Sn, about 0.1 eV per atom too far below white tin, the metal (against the real difference in Mehl et al., arXiv:2010.07168). So a metal's formation energy can be about 0.1 eV too high for each Sn atom, as our fit to measured intermetallics also finds, with a wide scatter. That changes its energy above the hull only where elemental Sn is a competing phase."], "caution": "Some of these results are doubtful; see the notes after them.", "structure": {"cell": {"a": 15.778, "b": 3.35, "c": 12.36, "beta": 107.97}, "sites": [["Mg", "2a", 0, 0, 0], ["Mg", "4i", 0.1642, 0, 0.5301], ["Mg", "4i", 0.2608, 0, 0.8722], ["Mg", "4i", 0.4589, 0, 0.7104], ["Sn", "2d", 0, 0.5, 0.5], ["Sn", "4i", 0.1981, 0, 0.3036], ["Sn", "4i", 0.3887, 0, 0.0977]], "relaxed_in": "r²SCAN", "starting_structure": "a calculated one from the Alexandria database"}, "values": {"unscreened_plasma_energy_of_free_electrons_eV": 4.86, "least_unscreened_plasma_energy_over_polarisations_eV": 1.52, "polarisation_of_plasmon_and_onset": "in the direction in which the crystal conducts best", "lowest_plasmon_eV": 12.24, "interband_onset_eV": null, "reflectance_percent": {"450 nm": 65, "550 nm": 56, "633 nm": 56, "650 nm": 55}, "permittivity_at_633_nm": {"ε1": 16, "ε2": 18}, "interband_ε2": {"0.5 eV": 26, "0.75 eV": 15, "1 eV": 17, "1.25 eV": 10, "1.5 eV": 8.6, "2 eV": 19, "3 eV": 20, "5 eV": 3.7}, "colour_CIELAB": {"L*": 80, "a*": 1, "b*": -7, "C*": 7}, "sunlight_absorbed_by_an_opaque_piece_percent": 41, "daylight_through_a_10_nm_film_percent": 16, "width_of_hyperbolic_range_eV": 0.99, "absorption_of_a_small_sphere_in_water_um2_per_um3": {"400 to 700 nm": 9.5, "700 to 1350 nm": 3.1}, "mean_interband_ε2_from_800_to_2500_nm": 14}, "ground_state": {"method": "r²SCAN", "program": "dft", "energy_above_hull_meV_per_atom": 134, "magnetic_order": "none"}, "notes_on_the_results": {"notes": ["The free electrons' plasma energy is 4.86 eV (8.1 along b, 2.0 at 20° from a and 1.5 at 38° from c). The plasmon is given for light polarised in the direction in which the crystal conducts best. With the transitions between bands, the lowest plasmon lies at 12.24 eV, where that polarisation's ε₁ rises through zero and ε₂, with the free electrons' part, is 0.15.", "Up to 8 eV, the mean ε₂ of the transitions between bands has a local peak of 32 at 2.5 eV. For light polarised in the direction in which the crystal conducts best, the ε₂ of the transitions between bands is already over 1 at 0.3 eV, the lowest energy that is looked at, so no onset is given. A clear window, in which it stays under 1 just above the plasmon, is looked for only where the plasmon lies under 5 eV.", "At 633 nm, by axis, ε is −7.6 + 12i along b, 21 + 21i perpendicular to the ab plane and 35 + 21i along a. Depending on the polarisation, the reflectance runs from 51 to 61%, a contrast of 11 points by the unrounded values.", "The absorption of a small sphere of it in water has no strong, clear peak between 0.5 and 5 eV, but rises to 93 μm² per μm³ by 5 eV. The sphere's plasmon needs ε₁ near −3.5 and a small ε₂.", "From 0.83 eV to 1.82 eV the crystal is hyperbolic: ε₁ is negative for one polarisation and positive for another, and in both larger in size than ε₂. The loss matters least at 1.45 eV, where ε is −25 + 12i along b and 19 + 8.8i perpendicular to the bc plane. Its lower end is set by the positive ε₁, and just beyond it ε is 17 + 18i nearly perpendicular to the bc plane. Its upper end is set by the negative ε₁, and just beyond it ε is −10 + 10i along b. The next widest such range is from 0.60 to 0.81 eV.", "Its free electrons move almost only along one direction. Such a metal often opens a gap by a Peierls distortion, which needs a larger cell or less symmetry than the relaxation allows."]}, "run_times": {"this_property": ["r²SCAN single point with independent-particle optics (12 atoms, 225 k-points, 159 bands, k·p interpolation between the k-points): 71 s on 16 vCPUs (Intel Xeon)."]}}